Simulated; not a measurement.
{"formula": "LaRuSi3", "space_group": "I4mm", "property": "phonon-limited electrical resistivity", "method": {"name": "Harmonic phonons and their coupling to the electrons by linear response in r²SCAN, without spin–orbit coupling, and then the Boltzmann equation, whose result our own script scales to the converged plasma energy", "program": "dft", "known_error": "In our tests it gave 0.35 to 1.6 times the measured resistivities of 37 compounds, and typically 0.85 times."}, "notes": ["The mesh of phonons stands for a supercell 12 Å wide. The electrons' smearing of 0.4 eV, with which the phonons were calculated, can hide a weak charge-density wave. For the sums over the Fermi surface, the phonons and their coupling were interpolated onto a much denser mesh.", "The resistivity that is given without an axis is the inverse of the conductivity's mean over directions, the mean free path is a mean too, and the plasma energy a root mean square.", "In our tests on 20 superconductors, λ in r²SCAN was typically 1.5 times the value inferred from experiment."], "caution": "Some of these results are doubtful; see the notes after them.", "values": {"resistivity_300K_microohm_cm": 27, "resistivity_by_axis_300K_microohm_cm": {"a": 32, "c": 21}, "resistivity_rise_300K_percent_per_K": 0.38, "resistivity_77K_microohm_cm": 3.4, "resistivity_of_8nm_wire_along_best_of_three_axes_300K_microohm_cm": 34, "current_weighted_mean_free_path_300K_nm": 6.9, "drude_lifetime_300K_fs": 9.9, "electronic_thermal_conductivity_by_wiedemann_franz_300K_W_per_m_K": 27, "plasma_energy_eV": 4.3, "plasma_energy_by_axis_eV": {"a": 3.9, "c": 5.0}, "root_mean_square_fermi_speed_1e6_m_per_s": 0.57, "states_of_both_spins_at_fermi_level_per_eV_per_atom": 0.39, "electron_phonon_coupling_lambda": 0.47, "transport_electron_phonon_coupling": 0.47, "phonon_energy_below_which_half_of_the_transport_coupling_lies_meV": 20, "phonon_energy_below_which_half_of_the_resistivity_at_77K_lies_meV": 17}, "structure": {"cell": {"a": 4.262, "c": 9.977}, "sites": [["La", "2a", 0, 0, 0], ["Ru", "2a", 0, 0, 0.3431], ["Si", "2a", 0, 0, 0.5803], ["Si", "4b", 0, 0.5, 0.2382]], "relaxed_in": "r²SCAN", "starting_structure": "a calculated one from the Materials Project"}, "ground_state": {"method": "r²SCAN", "program": "dft", "energy_above_hull_meV_per_atom": 4, "magnetic_order": "none"}, "notes_on_the_results": {"notes": ["The density of states is averaged over much less than 0.1 eV, and a mean over that range differs from it.", "In μΩ cm, the resistivity is 1207 times the transport coupling, λ_tr, over the square of the plasma energy in eV, times 0.93 for how fully 300 K excites the phonons, and times 0.94 for the rest: the current favours the states that scatter least, and the bands change within kT of the Fermi level. The rise with temperature and the value at 77 K are by Ziman's formula, which at 77 K lay 10 to 80% above the full Boltzmann equation in our tests.", "The wire is a square one along c, the best of three directions at right angles, whose walls scatter every electron diffusely. Wires in other directions may differ: in our two tests on cubic metals, they gave up to 7% more in NiAl, and about twice as much in ReO₃.", "The mean free path isn't scaled to the converged plasma energy, and its convergence with the mesh for the Fermi surface wasn't checked. With an eighth of the points on the mesh for the Fermi surface, the resistivity comes out within 1%, and the wire's differs by 1%. The full mesh's density of states is within 3% of the converged one. The phonons' own mesh wasn't refined. At q = (0.5, 0, 0.5) in the reciprocal axes of the cell that is given, where a distortion would double the primitive cell, the phonons are merely interpolated, so an instability there could be missed."]}, "run_times": {"this_property": ["r²SCAN single point, 2 runs (5 atoms): 5 s (128 k-points) and 10 s (972 k-points) on 4 vCPUs (AMD EPYC).", "r²SCAN relaxation (5 atoms, 400 k-points, 3 steps): 9 s on 4 vCPUs (AMD EPYC).", "r²SCAN DFPT electron–phonon coupling with its ground state, Boltzmann resistivity and Eliashberg equations (5 atoms, 432 k-points, 16-point q-mesh, 8,192-point fine k- and q-mesh): 31 min on 16 vCPUs (AMD EPYC).", "Together these used 8.2 vCPU-hours."]}}